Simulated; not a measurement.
{"formula": "DySb", "space_group": "Fm-3m", "property": "surface energy and work function", "of": {"face": "(1 1 1)", "termination": "half a plane of Sb, with Dy at 1.78 Å beneath it as cut"}, "method": {"name": "r²SCAN+rVV10 on a slab", "program": "our DFT code", "known_error": "In our r²SCAN tests, work functions were 0.2 eV too low on average and up to 0.7 (37 faces of 16 crystals), and five elements' mean surface energies within 21% of measurement; compounds' are untested."}, "notes": ["The surface stress is rough: in our test on one face of a metal, it went from 0.8 to 1.9 N/m with the mesh and the thickness.", "The cut leaves half of one plane on each side, and a face that ends in a whole plane can have very different values.", "The cut breaks 18.3 Dy–Sb (3.08 Å) bonds per nm², for the two new faces together.", "The slab is bare and stoichiometric. A learned potential (PET-OMat) chose its cut and starting positions, from which r²SCAN+rVV10 relaxed it. A reconstruction may have been missed, and no other thickness was tried.", "The values leave out spin–orbit coupling.", "The remaining notes are on the crystal's structure and ground state.", "Dy is calculated as trivalent, with its 4f electrons held in the core, so their moment and levels are left out. Its PAW file is pslibrary's, regenerated with an added f projector that was set by agreement with VASP.", "The ground state's values with spin–orbit coupling are our DFT code's without it, plus the changes that VASP finds in r²SCAN, since our DFT code can't add it with our PAW files that hold 4f electrons in the core."], "structure": {"cell": {"a": 6.157}, "sites": [["Dy", "4a", 0, 0, 0], ["Sb", "4b", 0.5, 0.5, 0.5]], "relaxed_in": "r²SCAN+rVV10", "starting_structure": "a measured one from the Crystallography Open Database", "slab": {"atoms": 16, "thickness_A": 14.2, "surface_cell": {"a": 4.35, "b": 7.54, "gamma": 90.0}}}, "values": {"surface_energy_J_per_m2": 1.69, "work_function_eV": 5.11, "tensile_surface_stress_averaged_over_directions_N_per_m": -0.2, "outer_atoms_move_out_from_slab_middle_A": {"Sb": -0.02}}, "ground_state": {"method": "r²SCAN+rVV10", "program": "our DFT code", "energy_above_hull_meV_per_atom": 0, "magnetic_order_without_4f_moments": "none"}, "notes_on_the_results": {"notes": ["Another cut of this face gives 1.66 J/m²."]}, "run_times": {"this_property": ["The learned potential PET-OMat, first guess at the structure, which DFT may not use (2 atoms): 9 s on 4 vCPUs (Intel Xeon).", "The learned potential PET-OMat, screening and relaxations of candidate slabs, 3 runs (at most 112 atoms): from 24 s (1 face) to 43 s (8 faces) on 16 vCPUs (AMD EPYC), summing to 93 s.", "Our DFT code, r²SCAN+rVV10 relaxation in a fixed cell, 5 runs (cell with vacuum): from 12 s (10 atoms, 81 k-points, 4 steps) to 54 s (28 atoms, 30 k-points, 4 steps) on 16 vCPUs (AMD EPYC), summing to 2.4 min.", "Our DFT code, r²SCAN+rVV10 single point, 5 runs: from 27 s (10 atoms, 169 k-points, cell with vacuum) to 69 s (4 atoms, 1,976 k-points) on 4 vCPUs (AMD EPYC), summing to 4.0 min.", "Our DFT code, r²SCAN+rVV10 single point, 4 runs (cell with vacuum): from 18 s (14 atoms, 117 k-points) to 46 s (28 atoms, 63 k-points) on 16 vCPUs (AMD EPYC), summing to 2.0 min.", "Together these used 1.9 vCPU-hours.", "These runs were for 5 cuts of its faces together."]}}